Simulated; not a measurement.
{"formula": "CaTaNbO6", "space_group": "P-31c", "property": "orbital make-up of the electronic states", "method": {"name": "r²SCAN, with Löwdin's projections of the states", "program": "our DFT code", "known_error": "In our tests on 61 crystals, our DFT code and VASP agreed within 0.05 eV on a centre and 1 point on a share nine times in ten, but another choice of orbitals often changes a share by 10 to 60% of itself, and typically moves a centre by 0.1 eV, or by 0.3 for an early metal's d and 0.7 for a metal's p."}, "notes": ["Our DFT code projects the states on free atoms' orbitals, made orthogonal by Löwdin's method, and our own script averages over energy, so counts and shares are approximate.", "A shell's centre is the mean energy of the middle 80% of its filled states, over all its element's atoms, and its marks are the means around their 10% and 90% points. Its count includes its share of the bonds, so a formally empty shell has one too.", "What a shell has below the lowest energy that is counted, as in the 2s bands of N, O and F, is left out, so its count can be short.", "Energies are from the valence-band top, and states are counted down to −12 eV. A shell may have gaps between its marks, so its centre is a mean and needn't be a level. Weight in a distant band can pull a mark far out, and the centre too.", "The shares of the highest filled and the lowest empty state are means over any states that are degenerate with them. Those within 0.3 eV can differ, since a flatter band nearby can outweigh that state.", "The rest of the states lies in shells that aren't named, such as most elements' outer s, or in no orbital, as between the atoms. Most metals' empty p shells aren't projected on, so their neighbours' counts and shares take in part of that weight.", "The empty d shell of Ca is projected on for the shares, and not for the counts.", "The d shell of Ca is wide enough to take in part of the neighbours' states, so its weight in the filled states can be too high.", "These states are calculated without spin–orbit coupling, which would split Ta 5d.", "The remaining notes are on the crystal's structure and ground state.", "In a wide-gap oxide of Ti, V, Nb, Ta, Mo or W, the gap in r²SCAN is typically 0 to 15% below the measured edge of absorption, by our tests."], "values": {"filled_shells": {"Ta 5d": {"electrons_per_atom": 2.3, "centre_eV": -3.35, "lower_mark_eV": -4.2, "upper_mark_eV": -1.6}, "Nb 4d": {"electrons_per_atom": 2.5, "centre_eV": -3.4, "lower_mark_eV": -4.3, "upper_mark_eV": -1.5}, "O 2p": {"electrons_per_atom": 4.9, "centre_eV": -1.85, "lower_mark_eV": -3.9, "upper_mark_eV": -0.3}}, "shares_within_0.3_eV_of_the_valence_band_top_percent": {"O 2p": 96, "Ca 3d": 1, "Nb 4d": 1, "Ta 5d": 1, "the rest": 2}, "shares_within_0.3_eV_of_the_conduction_band_bottom_percent": {"Nb 4d": 58, "O 2p": 21, "Ta 5d": 15, "Ca 3d": 2, "the rest": 4}, "shares_of_the_highest_filled_state_percent": {"O 2p": 98, "the rest": 2}, "shares_of_the_lowest_empty_state_percent": {"Nb 4d": 54, "O 2p": 19, "Ta 5d": 18, "Ca 3d": 3, "the rest": 6}}, "structure": {"cell": {"a": 5.276, "c": 9.912}, "sites": [["Ca", "2b", 0, 0, 0], ["Ta", "2c", "1/3", "2/3", 0.25], ["Nb", "2d", "2/3", "1/3", 0.25], ["O", "12i", 0.0004, 0.3699, 0.1415]], "relaxed_in": "r²SCAN", "starting_structure": "a calculated one from the Alexandria database"}, "ground_state": {"method": "r²SCAN", "program": "our DFT code", "energy_above_hull_meV_per_atom": 47, "magnetic_order": "none"}, "run_times": {"this_property": ["Our DFT code, r²SCAN single point with density of states, 2 runs (18 atoms, 108 k-points, 864-point k-mesh for the density of states): 16 to 22 s each on 16 vCPUs (AMD EPYC).", "Of these, the runs added for the analysis of the shells (methods run: r²SCAN) used 4.3 vCPU-minutes.", "Of these, the runs added for the analysis of the band edges (methods run: r²SCAN) used 5.9 vCPU-minutes.", "A calculation may also rest on runs that weren't added for it."]}}